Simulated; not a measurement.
{"formula": "Tl2TcBrCl6", "space_group": "P1", "property": "effective masses", "method": {"name": "r²SCAN+rVV10 without spin–orbit coupling or phonons, as the bare bands' conductivity masses, averaged over each edge's carriers at 300 K", "program": "The DFT code and BoltzTraP2 26.3.1"}, "notes": ["A carrier's mass is the harmonic mean over directions.", "The distance to the next band is the least at one k-point, among the states within 0.1 eV of the edge.", "A density-of-states mass is that of one band with both spins which would hold as many carriers.", "Spin–orbit coupling on its heavy atoms can change the masses markedly.", "The moments are held in their order, which a real crystal may have lost at 300 K. Another order, even of nearly the same energy, can halve or double a heavy mass.", "Coordinates of k are in the reciprocal axes of the conventional cell.", "The remaining notes are on the crystal's structure and ground state.", "Without a U, the gap in r²SCAN+rVV10 of a compound with moments on an open d shell can be several times too narrow.", "r²SCAN+rVV10 can choose the wrong magnetic order, or give one to a crystal that really has none."], "caution": "Some of these results are doubtful; see the notes after them.", "structure": {"cell": {"a": 6.586, "b": 6.787, "c": 8.603, "alpha": 90.8, "beta": 112.38, "gamma": 119.17}, "sites": [["Tl", "1a", 0, 0, 0], ["Tl", "1a", 0.0653, 0.5856, 0.6211], ["Tc", "1a", 0.3019, 0.1957, 0.4964], ["Br", "1a", 0.2783, 0.6964, 0.9803], ["Cl", "1a", 0.082, 0.1711, 0.664], ["Cl", "1a", 0.0936, 0.3558, 0.3103], ["Cl", "1a", 0.5204, 0.0499, 0.6942], ["Cl", "1a", 0.5285, 0.2147, 0.3382], ["Cl", "1a", 0.6328, 0.5807, 0.6589], ["Cl", "1a", 0.9628, 0.8158, 0.335]], "relaxed_in": "r²SCAN+rVV10", "starting_structure": "a calculated one from the Alexandria database"}, "values": {"electron_mass_mₑ": 3.5, "electron_masses_by_direction_mₑ": {"at 9° from the normal to the ab plane": 2.3, "at 30° from [110]": 4.4, "at 4° from b": 4.9}, "electron_density_of_states_mass_mₑ": 2.8, "effective_density_of_conduction_states_at_300_K_per_cm3": 1.2e+20, "conduction_bottom_at": "near k = (0.02, −0.31, 0.16)", "distance_to_the_next_conduction_band_of_its_spin_eV": 1.84, "distance_to_the_conduction_bottom_of_the_other_spin_eV": 0.84, "hole_mass_mₑ": 4.6, "hole_masses_by_direction_mₑ": {"at 25° from [011]": 3.1, "at 9° from [01−1]": 4.6, "at 17° from the normal to the bc plane": 8.1}, "hole_density_of_states_mass_mₑ": 4.3, "effective_density_of_valence_states_at_300_K_per_cm3": 2.3e+20, "valence_top_at": "near k = (−0.17, 0.56, 0.1)", "distance_to_the_next_valence_band_of_its_spin_eV": 0.61, "distance_to_the_valence_top_of_the_other_spin_eV": 0.26}, "ground_state": {"method": "r²SCAN+rVV10", "program": "dft", "energy_above_hull_meV_per_atom": 118, "magnetic_order": "ferromagnetic"}, "notes_on_the_results": {"notes": ["The gap of these bands, 0.56 eV, is well under HSE06's, 1.08, so their edges may be other states than the real ones, or have other shapes.", "The remaining notes are on the crystal's structure and ground state.", "The crystal's relaxation moved far from the starting structure."], "on_the_method": {"known_error": "We have no test on magnets or on bands as narrow as its electrons' and holes', whose masses depend strongly on the functional, and whose real carriers often hop as small polarons."}}, "run_times": {"this_property": ["r²SCAN+rVV10 single point with band energies, 6 runs (10 atoms, 144 k-points, spin-polarised): from 22 s (bands at 2 k-points) to 66 s (bands at 320 k-points) on 16 vCPUs, summing to 4.7 min.", "BoltzTraP2, band interpolation and Boltzmann transport (10 atoms, 4 bands, 426 irreducible k-points): 7 s on 4 vCPUs (AMD EPYC).", "Together these used 75 vCPU-minutes."]}}